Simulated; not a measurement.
{"formula": "C12H8CdN4O2", "space_group": "P2_1/c", "property": "band gap under pressure", "method": {"name": "r²SCAN+rVV10, from cells of slightly less and more volume with the shape and atoms relaxed, at 0 K", "program": "dft", "known_error": "In our tests of r²SCAN on nine mostly stiff crystals without moments, the gap's dE/d ln V was on average 1.0 eV from the measured one and its dE/dP 7 meV per GPa, though a soft crystal's error per GPa can be many times that."}, "notes": ["The remaining notes are on the crystal's structure and ground state.", "The gap in r²SCAN+rVV10 is typically 20 to 30% too narrow, by our tests."], "caution": "Some of these results are doubtful; see the notes after them.", "structure": {"cell": {"a": 5.26, "b": 10.531, "c": 10.496, "beta": 87.57}, "sites": [["Cd", "2a", 0, 0, 0], ["C", "4e", 0.0895, 0.2356, 0.1833], ["C", "4e", 0.2263, 0.1809, 0.7556], ["C", "4e", 0.2573, 0.0631, 0.2837], ["C", "4e", 0.3877, 0.2291, 0.8457], ["C", "4e", 0.4055, 0.1394, 0.3582], ["C", "4e", 0.4568, 0.644, 0.576], ["O", "4e", 0.2296, 0.6767, 0.556], ["N", "4e", 0.1023, 0.1094, 0.197], ["N", "4e", 0.4266, 0.0387, 0.9635], ["H", "4e", 0.0342, 0.7313, 0.89], ["H", "4e", 0.2094, 0.0793, 0.742], ["H", "4e", 0.2636, 0.5396, 0.7923], ["H", "4e", 0.4662, 0.5986, 0.0749]], "relaxed_in": "r²SCAN+rVV10", "starting_structure": "a measured one from the Crystallography Open Database"}, "values": {"gap_slope_with_pressure_meV_per_GPa": -100, "gap_slope_with_log_volume_eV": 0.8, "least_direct_gap_slope_with_log_volume_eV": 0.9, "hydrostatic_bulk_modulus_GPa": 8.0}, "ground_state": {"method": "r²SCAN+rVV10", "program": "dft", "energy_above_hull_meV_per_atom": 232, "band_gap_eV": 2.18, "magnetic_order": "none"}, "notes_on_the_results": {"notes": ["With 2% less and more volume (steps of 0.02 in ln V), and the shape and atoms relaxed, the pressure changes by +0.17 and −0.15 GPa, which is a bulk modulus of 8.0 GPa. Each 1% of volume changes a by 0.15%, b by 0.10% and c by 0.70%, and the angles too.", "The r²SCAN+rVV10 gap changes by −18 meV when squeezed and by +14 meV when stretched, so dE/d ln V is 0.80 eV and dE/dP is −100.1 meV per GPa.", "The least direct gap changes by −19 meV when squeezed and by +18 meV when stretched, so its dE/d ln V is 0.90 eV and its dE/dP is −113.1 meV per GPa.", "A slope of under 1 eV in the volume is within the method's error, so even its sign is unsure.", "The remaining notes are on the crystal's structure and ground state.", "Its volume ends 5% smaller than in the measured structure from which it began."]}, "run_times": {"this_property": ["r²SCAN+rVV10 relaxation in a fixed cell, 9 runs (54 atoms, 72 k-points): from 24 s (2 steps) to 76 s (10 steps) on 16 vCPUs, summing to 7.8 min.", "r²SCAN+rVV10 single point with band energies, 3 runs (54 atoms, 20 k-points, bands at 72 k-points): 22 to 24 s each on 16 vCPUs (AMD EPYC), summing to 70 s.", "Together these used 2.4 vCPU-hours."]}}